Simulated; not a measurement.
{"formula": "Mg2PdIn8", "space_group": "P4/mmm", "property": "Bader charges", "method": {"name": "r²SCAN, with Bader's analysis of the density", "program": "our DFT code", "known_error": "In our tests on over 100 crystals, our DFT code's and VASP's mean charges of an element differed by 0.01 e in the median, and by about 0.3 e at most, in perchlorates, where our DFT code's match a calculation with all the electrons."}, "notes": ["Sites are numbered by element in the order of the structure's list, and are given only where an element's atoms differ by 0.05 e or more.", "A Bader charge is not an oxidation state: in a salt it's usually smaller, and in an alloy it also counts how the atoms share the space.", "Our own script averages the atoms' charges, and gives any maximum of the density on a bond between two like atoms of a non-metal or metalloid to those atoms.", "Electrons between the atoms, as in an electride, count as an atom's unless the density has a maximum there."], "structure": {"cell": {"a": 4.589, "c": 12.274}, "sites": [["Mg", "2g", 0, 0, 0.315], ["Pd", "1a", 0, 0, 0], ["In", "2e", 0, 0.5, 0.5], ["In", "2h", 0.5, 0.5, 0.308], ["In", "4i", 0, 0.5, 0.1293]], "relaxed_in": "r²SCAN", "starting_structure": "a calculated one from the Alexandria database"}, "values": {"mean_charges_e": {"Mg": 1.45, "Pd": -0.82, "In": -0.26}, "charges_of_unlike_sites_e": {"In1": -0.45, "In2": -0.55, "In3": -0.02}, "mean_basin_volumes_Å3": {"Mg": 8.4, "Pd": 21.5, "In": 27.5}}, "ground_state": {"method": "r²SCAN", "program": "our DFT code", "energy_above_hull_meV_per_atom": 41, "magnetic_order": "none"}, "run_times": {"this_property": ["Our DFT code, r²SCAN single point with Bader charges (11 atoms, 324 k-points): 25 s on 4 vCPUs (AMD EPYC)."]}}